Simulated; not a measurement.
{"formula": "SrMg2AuZn", "space_group": "I4mm", "property": "electric field gradients and quadrupole couplings", "method": {"name": "r²SCAN", "program": "dft", "known_error": "These runs use's own PAW data, which differ from the ground state's."}, "notes": ["The gradients are for atoms at rest. Vzz is the tensor's principal value of largest size. A coupling is the size of eQVzz/h, for the isotope's tabulated quadrupole moment Q (Stone, IAEA, INDC(NDS)-0833, 2021).", "Spin–orbit coupling is left out, which can move the gradients at and beside Au. In our tests it moved some heavy elements' by next to nothing, and Bi's in Bi₂Se₃ by over half."], "caution": "Some of these results are doubtful; see the notes after them.", "values": {"sites": {"Sr": {"Vzz_1e21_V_per_m2": 3.51, "asymmetry": 0.0, "isotope": "87Sr", "quadrupole_coupling_size_MHz": 25.9, "highest_NQR_line_MHz": 4.31}, "Mg": {"Vzz_1e21_V_per_m2": 0.47, "asymmetry": 0.09, "isotope": "25Mg", "quadrupole_coupling_size_MHz": 2.28, "highest_NQR_line_MHz": 0.684}, "Au": {"Vzz_1e21_V_per_m2": -14.8, "asymmetry": 0.0, "Vzz_axis": "along c (towards a neighbouring Zn)", "isotope": "197Au", "quadrupole_coupling_size_MHz": 196, "highest_NQR_line_MHz": 98.0}, "Zn": {"Vzz_1e21_V_per_m2": -3.88, "asymmetry": 0.0, "isotope": "67Zn", "quadrupole_coupling_size_MHz": 11.5, "highest_NQR_line_MHz": 3.44}}}, "structure": {"cell": {"a": 4.428, "c": 12.131}, "sites": [["Sr", "2a", 0, 0, 0], ["Mg", "4b", 0, 0.5, 0.2462], ["Au", "2a", 0, 0, 0.6087], ["Zn", "2a", 0, 0, 0.3935]], "relaxed_in": "r²SCAN", "starting_structure": "a calculated one from the Open Quantum Materials Database"}, "ground_state": {"method": "r²SCAN", "program": "dft", "energy_above_hull_meV_per_atom": 25, "magnetic_order": "none"}, "notes_on_the_results": {"notes": ["By Löwdin's projections in the DFT code, Au's d orbitals hold 9.78 electrons, and dxy + dx²−y² − (dxz + dyz)/2 − dz² is +0.01, with z along the axis of Vzz. These counts move charge from anions to cations, so they compare only between sites with like neighbours, and to about 0.03 electron. A positive imbalance makes Vzz more positive, but uneven p orbitals, which aren't counted, often outweigh it.", "The gradient at Au is less sure than the known error says. Those of linear gold(I) were 11 to 38% too small, and those of square-planar gold(III) up to 1.9 mm/s off, most of all where the measured one is near zero.", "At Sr, Mg and Zn, a coarser mesh of k-points may change the gradient by up to a quarter, or by 0.04 × 10²¹ V/m² where it is small."]}, "run_times": {"this_property": ["r²SCAN single point with electric field gradients (5 atoms, 4,000 k-points): 62 s on 4 vCPUs (Intel Xeon).", "r²SCAN single point with electric field gradients on a coarser k-mesh as a check (5 atoms, 1,600 k-points): 18 s on 4 vCPUs (Intel Xeon).", "r²SCAN single point (5 atoms, 800 k-points): 23 s on 4 vCPUs (AMD EPYC).", "Together these used 6.9 vCPU-minutes."]}}